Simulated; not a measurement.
{"formula": "AgCd2AlSe4", "space_group": "I-42m", "property": "piezoelectric response", "method": {"name": "r²SCAN+rVV10, from the Berry phases and stresses of strained cells, the Born charges and the vibrations at Γ, at 0 K, with the response to a field in r²SCAN", "program": "dft", "known_error": "In our tests of r²SCAN on three crystals like wurtzite, d₃₃ was 2 to 20% from the measured one, and a soft crystal's coefficients, or those whose electrons' and atoms' parts largely cancel, can be much further off."}, "notes": ["The coefficients are the independent ones of one domain, in Voigt's notation, with x along a and y in the plane of a and b. e is for a held strain, and d for a free crystal.", "The remaining notes are on the crystal's structure and ground state.", "r²SCAN+rVV10 puts Cu's and Ag's filled d levels too high, so such a compound's gap is typically 0.6 to 1.1 eV too narrow, and can close."], "values": {"largest_longitudinal_e_C_per_m2": 0.29, "largest_longitudinal_d_pC_per_N": 6.4, "largest_shear_d_pC_per_N": 13.0, "size_of_hydrostatic_d_pC_per_N": 0.0, "largest_longitudinal_g_mV_m_per_N": 75.5, "largest_thickness_coupling_k2_percent": 1.1, "largest_shear_thickness_coupling_k2_percent": 4.3, "largest_clamped_film_e31f_C_per_m2": 0.31, "largest_harvesting_figure_GPa": 1.2, "e_C_per_m2": {"e14": -0.29, "e36": -0.17}, "d_pC_per_N": {"d14": -13.0, "d36": -7.5}, "elastic_constants_GPa": {"C11": 72.4, "C12": 51.7, "C13": 51.5, "C33": 65.8, "C44": 22.2, "C66": 23.0}}, "structure": {"cell": {"a": 6.05, "c": 11.49}, "sites": [["Ag", "2a", 0, 0, 0], ["Cd", "4d", 0, 0.5, 0.25], ["Al", "2b", 0, 0, 0.5], ["Se", "8i", 0.2317, 0.2317, 0.3837]], "relaxed_in": "r²SCAN+rVV10", "starting_structure": "a calculated one, made by putting other elements into a structure from the Materials Project or the Crystallography Open Database and relaxing it with the learned potential PET-OMat"}, "ground_state": {"method": "r²SCAN+rVV10", "program": "dft", "energy_above_hull_meV_per_atom": 0, "magnetic_order": "none"}, "notes_on_the_results": {"notes": ["The longitudinal e is largest in size along (x, y, z) = (0.58, 0.58, 0.58), at −0.29 C/m². Of that, +0.69 comes from the electrons with the atoms held, and −0.98 from the atoms' shifts.", "A plate's most nearly longitudinal thickness vibration has a coupling k² of up to 1.1%, with the plate's normal along (x, y, z) = (0.57, 0.57, 0.58). Along it, the static permittivity with the cell held is 9.3, and the stiffness against stretching is 88 GPa. A shear thickness vibration's k² is up to 4.3%, with the normal along the lattice's [110].", "In a film that its substrate holds in the plane, the transverse coefficient e₃₁,f, which is the charge on its faces for a stretch in the plane, is up to 0.31 C/m² in size, with the film's normal along (x, y, z) = (0.56, 0.56, 0.61). The harvesting figure e₃₁,f²/ε is up to 1.2 GPa, with the normal along (x, y, z) = (0.56, 0.56, 0.62), where the film's relative permittivity is 9.4.", "In size, the largest longitudinal d is 6.4 pC/N, along (x, y, z) = (0.58, 0.58, 0.58). The largest voltage coefficient g of a plate with electrodes on its faces, which is d over the free crystal's permittivity, both along its normal, is 75.5 mV m/N, along (x, y, z) = (0.57, 0.57, 0.59). The largest shear coefficient of any cut is 13.0 pC/N in size, with the field along a, and the shear in the plane normal to the field. The crystal isn't polar, so an equal pressure on all sides gives no polarisation."]}, "run_times": {"this_property": ["r²SCAN+rVV10 finite-difference Γ-point phonons with their ground state (8 atoms, 5×5×5 k-mesh): 3.6 min on 16 vCPUs (AMD EPYC).", "r²SCAN DFPT permittivity and Born charges with their ground state (8 atoms, 5×5×5 k-mesh, 10×10×10 k-mesh for the field's response in a reduced basis): 74 s on one H100 GPU.", "r²SCAN+rVV10 single point with Berry-phase polarisation, 5 runs (8 atoms, 6×6×6 k-mesh): 1.8 to 2.6 min each on 4 vCPUs (Intel Xeon), summing to 11 min.", "Together these used 1.7 vCPU-hours and 74 s of an H100."]}}